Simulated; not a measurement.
{"material": "amorphous SiO₂/largely crystalline HfO₂ with an oxide layer of 50% Mg and 50% Th", "family": "dipole layers between amorphous silica and largely crystalline hafnia", "design": {"dopant": "Th", "codopant": "Mg", "share": 50}, "added_cations_1e14_per_cm2": {"Mg": 3.63, "Th": 3.63}, "method": "Learned potentials made this structure. NEP89 quenched the two films, and PET-MAD relaxed them, and then, with every mass set to 25 u, melted the middle of the stack at 5000 K, held it at 3200 K for 4.5 ps, cooled it to 1400 K in 9 ps and then to 100 K, and relaxed it. r²SCAN at 500 eV (PAW, Γ point, dipole correction) then relaxed it for up to 12 steps, towards 0.12 eV/Å. Atoms tagged 0 stayed where the potentials put them, and those tagged 2 moved as one body. The undoped stacks' and crystalline oxides' values were calculated beforehand in the DFT code, with the same PAW files. A threshold shift is the vacuum step of a blank, which is the same stack with a layer of HfO₂, less this stack's.", "check_against_measurements": "This method missed its check: for six elements, differences between mean shifts were 0.32 V off, where 0.25 was allowed and predicting no change gives 0.44. That supports a large change's direction, and not its size. The other quantities are unchecked. No measured shift was compared for Th.", "limits": "There is no silicon channel, gate metal or fixed charge, and the layer was put at the interface by hand. The potentials have no explicit long-range electrostatics. PET-MAD's energies favour large dipoles more than r²SCAN's do, so it probably exaggerates differences between layers. The slab's free faces can set its gap. The melt's height is fixed by an assumed volume for each oxide, which the added thickness mostly repeats.", "note": "This is one small glass. Its step scatters from glass to glass by 0.6 to 1.2 V, depending on the layer, so only the mean of many is a prediction. A state's shares are as the DFT code divides it among the atoms, and another division would give other shares.", "zero_of_the_shifts": "The blank only adds HfO₂ to HfO₂, which should shift nothing, yet its vacuum step lies 0.26 ± 0.05 V from that of the stack with no layer, for an unknown cause. So the zero of these shifts is unsure by about that much, and those from the blank were mostly more negative than the measured ones.", "threshold_shift_of_all_cells_V": {"mean": -0.279, "standard_error": 0.066, "cells": 128, "mean_from_the_stack_with_no_layer": -0.014}, "r2SCAN": {"vacuum_step_hafnia_less_silica_eV": -0.643, "slab_gap_eV": 4.165, "highest_filled_state_shares": {"O": 0.94, "Si": 0.01, "Hf": 0.05, "Mg": 0.0, "Th": 0.0}, "lowest_empty_state_shares": {"O": 0.59, "Si": 0.19, "Hf": 0.05, "Mg": 0.05, "Th": 0.12}, "threshold_shift_V": -0.95, "largest_force_left_eV_per_angstrom": 1.192, "dopants": {"Mg": {"effective_coordination_number": 4.07, "oxygen_bond_angstrom": 1.999, "share_of_its_oxygens_on_Si": 0.67, "share_of_its_oxygens_on_Hf": 0.4}, "Th": {"effective_coordination_number": 6.08, "oxygen_bond_angstrom": 2.366, "share_of_its_oxygens_on_Si": 0.45, "share_of_its_oxygens_on_Hf": 0.59}}, "Si_O_Si_bridges": 39, "oxygens_on_one_Si": 18, "O_O_bonds": 0}, "structure_from_the_learned_potentials": {"cell_angstrom": [10.5, 10.5, 29.0], "elements": "O O O Si O O Si O O Si Si Si O O Si Si O Si O Si O Si Si Si O O Si O Si O O O Si Si O O Si O O Si O O Si O O O O O O O O O O Si O Si Si O O Si O O O O O O O O Si O O O O O O O Hf Hf Hf Hf Hf Hf O Hf O Hf O O O O Hf O Hf O O O Hf O O Hf O O O O O O Hf Hf O O O O Hf Hf O O O O O O O O O O Hf O O O O O Hf Hf Hf Hf O Hf O Hf O O O O O Hf O O O O Mg Th O O Mg O Mg O O O Th Th O O Mg Th", "tags": "10010000100000111011110111110010001010000100001011110011000110000111010121122221211111121222112222112211111121212121211121222121221122221212122111111111111111111111", "positions_angstrom": [[0.509, 1.1, 12.754], [1.394, 6.51, 7.515], [8.62, 4.161, 5.258], [9.75, 7.414, 11.024], [8.257, 10.079, 8.797], [5.277, 7.773, 5.73], [3.845, 8.242, 6.297], [9.301, 0.424, 6.696], [4.795, 8.353, 10.289], [4.896, 7.31, 9.008], [1.675, 0.043, 8.883], [8.517, 4.153, 8.386], [9.757, 8.275, 7.429], [2.667, 0.768, 7.846], [8.078, 9.759, 10.363], [6.356, 8.447, 14.892], [6.515, 10.2, 10.529], [6.628, 7.547, 6.583], [4.334, 5.989, 9.729], [1.853, 0.422, 12.111], [4.219, 1.788, 10.073], [9.112, 4.768, 12.748], [4.367, 3.67, 6.3], [5.276, 9.544, 11.202], [10.113, 6.174, 16.009], [9.536, 5.982, 11.777], [7.06, 4.042, 10.748], [8.33, 8.158, 10.612], [2.022, 5.938, 6.132], [6.277, 7.185, 8.15], [7.644, 8.727, 13.914], [3.202, 4.806, 6.166], [3.911, 0.792, 6.836], [8.727, 9.536, 7.347], [6.403, 2.908, 9.76], [3.847, 7.892, 7.901], [9.817, 5.713, 18.939], [3.892, 2.138, 5.878], [4.679, 3.568, 7.89], [0.535, 7.675, 8.236], [0.061, 2.708, 6.426], [8.057, 3.668, 12.016], [7.195, 4.681, 5.928], [7.486, 8.92, 6.516], [1.434, 8.998, 8.479], [0.747, 5.16, 5.416], [2.204, 8.617, 17.758], [3.81, 9.864, 6.055], [0.046, 7.075, 9.649], [8.794, 0.128, 11.483], [4.678, 4.354, 17.728], [2.812, 1.797, 12.343], [7.202, 4.192, 7.466], [10.064, 4.243, 6.077], [5.958, 5.025, 11.446], [4.348, 5.384, 11.257], [5.148, 2.332, 8.818], [7.341, 6.294, 5.867], [0.371, 0.977, 8.682], [4.09, 2.488, 11.553], [1.979, 0.071, 10.512], [2.702, 7.331, 5.543], [9.688, 4.899, 7.529], [8.979, 2.593, 8.502], [5.714, 4.137, 5.45], [0.048, 8.402, 11.985], [3.532, 3.98, 11.211], [8.113, 4.829, 9.777], [9.943, 1.676, 7.551], [5.348, 2.524, 12.526], [5.21, 1.019, 7.832], [4.744, 10.107, 12.509], [9.98, 0.821, 23.742], [3.105, 0.789, 15.952], [6.404, 9.597, 20.191], [1.23, 3.214, 21.726], [2.983, 4.631, 22.208], [1.23, 1.969, 23.314], [8.236, 7.213, 23.317], [3.578, 2.987, 16.301], [6.482, 4.632, 22.207], [9.86, 0.416, 18.406], [7.032, 7.423, 15.987], [6.007, 5.954, 17.249], [6.983, 4.563, 16.175], [1.703, 7.992, 19.667], [3.32, 7.037, 19.803], [8.242, 8.463, 21.735], [5.355, 2.173, 15.791], [1.232, 5.742, 21.927], [9.983, 9.877, 22.22], [1.234, 8.463, 21.734], [4.794, 3.366, 19.468], [9.798, 2.039, 19.847], [9.986, 8.51, 23.697], [2.982, 8.512, 23.69], [8.231, 1.966, 23.312], [2.98, 3.264, 23.682], [2.104, 7.337, 14.964], [8.152, 3.129, 19.39], [9.981, 3.262, 23.688], [4.731, 0.493, 21.924], [9.9, 9.525, 19.955], [6.254, 7.348, 18.816], [8.078, 9.807, 18.029], [10.258, 4.627, 20.092], [4.757, 8.497, 19.584], [0.73, 7.894, 16.426], [4.733, 5.746, 21.919], [8.909, 4.648, 18.06], [6.479, 3.263, 23.678], [2.929, 3.975, 20.076], [2.98, 9.88, 22.216], [3.831, 6.377, 14.571], [2.986, 6.069, 23.736], [4.448, 6.696, 16.426], [8.234, 0.49, 21.928], [0.13, 9.79, 16.965], [10.213, 8.514, 14.729], [8.79, 6.764, 19.513], [2.981, 0.823, 23.738], [0.99, 3.802, 17.767], [1.229, 0.491, 21.929], [4.729, 3.219, 21.724], [6.481, 9.88, 22.216], [4.265, 4.394, 14.844], [6.483, 6.069, 23.735], [8.645, 1.943, 17.58], [8.237, 3.214, 21.726], [8.234, 5.742, 21.924], [8.009, 8.532, 19.592], [2.858, 0.111, 17.802], [4.73, 1.969, 23.308], [4.734, 7.216, 23.314], [9.982, 6.067, 23.74], [9.983, 4.629, 22.212], [8.109, 1.691, 14.606], [1.233, 7.214, 23.318], [2.931, 9.654, 20.032], [6.484, 8.511, 23.688], [4.751, 9.885, 18.081], [4.732, 8.468, 21.732], [6.479, 0.823, 23.736], [1.181, 2.996, 19.562], [6.528, 4.402, 20.015], [8.211, 5.339, 13.96], [3.785, 2.008, 18.203], [5.751, 9.867, 15.405], [3.99, 10.255, 14.353], [10.111, 3.97, 16.069], [0.54, 6.709, 18.417], [5.153, 7.766, 14.058], [1.226, 8.22, 13.445], [1.328, 1.129, 18.682], [1.355, 2.817, 13.419], [6.449, 2.035, 19.102], [2.303, 9.804, 13.182], [3.728, 6.215, 12.466], [6.478, 0.734, 17.196], [9.148, 10.446, 13.635], [1.748, 3.219, 15.296], [10.342, 3.996, 13.444], [8.681, 7.074, 14.85], [6.528, 3.466, 14.303]]}, "structure_after_r2SCAN": {"cell_angstrom": [10.5, 10.5, 29.0], "elements": "O O O Si O O Si O O Si Si Si O O Si Si O Si O Si O Si Si Si O O Si O Si O O O Si Si O O Si O O Si O O Si O O O O O O O O O O Si O Si Si O O Si O O O O O O O O Si O O O O O O O Hf Hf Hf Hf Hf Hf O Hf O Hf O O O O Hf O Hf O O O Hf O O Hf O O O O O O Hf Hf O O O O Hf Hf O O O O O O O O O O Hf O O O O O Hf Hf Hf Hf O Hf O Hf O O O O O Hf O O O O Mg Th O O Mg O Mg O O O Th Th O O Mg Th", "tags": "10010000100000111011110111110010001010000100001011110011000110000111010121122221211111121222112222112211111121212121211121222121221122221212122111111111111111111111", "positions_angstrom": [[0.618, 0.901, 12.787], [1.394, 6.51, 7.515], [8.62, 4.161, 5.258], [9.729, 7.394, 10.987], [8.257, 10.079, 8.797], [5.277, 7.773, 5.73], [3.845, 8.242, 6.297], [9.301, 0.424, 6.696], [4.82, 8.324, 10.298], [4.896, 7.31, 9.008], [1.675, 0.043, 8.883], [8.517, 4.153, 8.386], [9.757, 8.275, 7.429], [2.667, 0.768, 7.846], [8.084, 9.751, 10.354], [6.482, 8.15, 14.805], [6.521, 10.19, 10.486], [6.628, 7.547, 6.583], [4.349, 5.958, 9.682], [1.953, 0.297, 12.088], [4.132, 1.789, 9.974], [9.183, 4.637, 12.586], [4.367, 3.67, 6.3], [5.366, 9.468, 11.234], [10.11, 6.022, 15.814], [9.485, 5.966, 11.73], [7.022, 4.033, 10.688], [8.316, 8.142, 10.587], [2.022, 5.938, 6.132], [6.277, 7.185, 8.15], [7.775, 8.527, 13.844], [3.202, 4.806, 6.166], [3.911, 0.792, 6.836], [8.727, 9.536, 7.347], [6.41, 2.88, 9.714], [3.847, 7.892, 7.901], [9.903, 5.496, 18.326], [3.892, 2.138, 5.878], [4.679, 3.568, 7.89], [0.535, 7.675, 8.236], [0.061, 2.708, 6.426], [8.07, 3.594, 11.874], [7.195, 4.681, 5.928], [7.486, 8.92, 6.516], [1.434, 8.998, 8.479], [0.747, 5.16, 5.416], [2.39, 8.335, 17.44], [3.81, 9.864, 6.055], [0.036, 7.043, 9.625], [8.84, 0.102, 11.45], [4.673, 4.068, 17.321], [2.859, 1.706, 12.32], [7.202, 4.192, 7.466], [10.064, 4.243, 6.077], [5.925, 4.978, 11.438], [4.31, 5.364, 11.212], [5.148, 2.332, 8.818], [7.341, 6.294, 5.867], [0.371, 0.977, 8.682], [4.051, 2.443, 11.458], [2.011, 0.039, 10.481], [2.702, 7.331, 5.543], [9.688, 4.899, 7.529], [8.979, 2.593, 8.502], [5.714, 4.137, 5.45], [0.055, 8.364, 11.944], [3.515, 3.947, 11.193], [8.061, 4.865, 9.74], [9.943, 1.676, 7.551], [5.412, 2.356, 12.257], [5.21, 1.019, 7.832], [4.994, 9.988, 12.598], [9.828, 0.817, 23.32], [3.015, 0.618, 15.65], [6.284, 9.553, 19.702], [1.079, 3.211, 21.304], [2.831, 4.628, 21.785], [1.078, 1.965, 22.892], [8.084, 7.21, 22.895], [3.572, 2.742, 15.989], [6.331, 4.629, 21.784], [9.811, 0.418, 18.138], [7.197, 7.12, 15.879], [6.221, 5.611, 17.16], [7.014, 4.169, 15.892], [1.585, 7.89, 19.33], [3.184, 6.958, 19.634], [8.09, 8.459, 21.312], [5.326, 1.788, 15.388], [1.08, 5.738, 21.504], [9.831, 9.874, 21.798], [1.082, 8.46, 21.312], [4.678, 3.189, 19.104], [9.715, 1.948, 19.594], [9.834, 8.506, 23.274], [2.83, 8.508, 23.268], [8.08, 1.963, 22.89], [2.828, 3.26, 23.26], [2.222, 7.106, 14.792], [8.067, 3.11, 19.094], [9.829, 3.259, 23.265], [4.579, 0.49, 21.501], [9.779, 9.561, 19.647], [6.249, 7.2, 18.598], [8.118, 9.729, 17.626], [9.938, 4.571, 19.764], [4.656, 8.317, 19.17], [0.871, 7.663, 16.213], [4.582, 5.742, 21.497], [8.481, 4.744, 17.749], [6.328, 3.259, 23.256], [2.789, 3.892, 19.598], [2.828, 9.876, 21.794], [3.964, 6.152, 14.473], [2.835, 6.065, 23.313], [4.665, 6.417, 16.284], [8.082, 0.486, 21.506], [0.448, 9.742, 16.936], [10.391, 8.466, 14.61], [9.079, 6.823, 18.9], [2.83, 0.82, 23.316], [0.348, 4.203, 17.647], [1.078, 0.488, 21.507], [4.577, 3.216, 21.301], [6.329, 9.877, 21.793], [4.271, 4.124, 14.517], [6.332, 6.066, 23.312], [8.624, 1.983, 17.324], [8.086, 3.21, 21.304], [8.082, 5.739, 21.501], [7.976, 8.388, 19.189], [2.599, -0.067, 17.473], [4.578, 1.966, 22.886], [4.583, 7.212, 22.891], [9.83, 6.064, 23.317], [9.831, 4.626, 21.789], [8.431, 1.795, 14.436], [1.082, 7.211, 22.896], [2.74, 9.645, 19.615], [6.333, 8.508, 23.265], [4.557, 9.667, 17.693], [4.581, 8.464, 21.309], [6.327, 0.819, 23.314], [0.967, 3.072, 19.212], [6.341, 4.423, 19.497], [8.363, 5.072, 13.918], [3.884, 1.725, 17.874], [5.836, 9.54, 15.33], [4.128, 10.143, 14.326], [9.666, 3.772, 15.733], [0.711, 6.585, 18.047], [5.399, 7.379, 13.892], [1.403, 8.037, 13.262], [1.241, 1.38, 18.144], [1.385, 2.661, 13.425], [6.409, 1.944, 18.96], [2.501, 9.617, 13.013], [3.626, 6.242, 12.343], [6.234, 0.516, 17.183], [9.254, 10.282, 13.581], [1.658, 3.082, 15.309], [10.465, 3.876, 13.148], [8.804, 6.931, 14.662], [6.516, 3.177, 14.034]]}, "run_times": ["melt and quench of 2 cells with the learned potential PET-MAD, 64 runs (164 atoms): 2,047 to 6,307 s each on 4 vCPUs (AMD EPYC, Intel Xeon).", "r²SCAN relaxation, 128 runs (164 atoms): 174 to 1,179 s each on 16 vCPUs (AMD EPYC, Intel Xeon).", "HSE06 single point, 4 runs (164 atoms): 700 to 747 s each on 16 vCPUs (AMD EPYC)."]}